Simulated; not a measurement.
{"formula": "Ca2ZnHfS5", "space_group": "Cmc2_1", "property": "phonon spectrum", "method": {"name": "harmonic phonons by finite displacements in r²SCAN", "program": "The DFT code for the forces and phonopy 4.13 for the interpolation, with our own scripts for the force constants and sums", "known_error": "In our tests of r²SCAN on insulators without moments, the highest optical frequency at Γ, without any longitudinal shift, was typically 1.3% from the measured one (91 crystals) and the entropy at 298 K 1.2% (62), with nine in ten within about 6 and 4%, but one soft polar mode was 30% too low."}, "notes": ["The force constants are from frozen waves at 6 distinct wavevectors, on a superlattice that is at least 7 Å across.", "The LO–TO splitting is from Born charges and ε∞ found by perturbation theory with r²SCAN.", "The optical frequencies at Γ are without the shift of the longitudinal modes.", "On a superlattice under 10 Å across the displacements may be off by 5% or more, since it has few of the long waves on which they rest.", "The sums over the modes are given whether or not the crystal survives to each temperature, and leave out anharmonicity and thermal expansion.", "An instability between the calculated wavevectors could be missed, as could a weak one to a uniform strain.", "The Debye temperature is that of a Debye spectrum with the same mean frequency, and can lie far from the usual one, which rests on the sound waves.", "The dispersion's lines are in the reciprocal axes of the conventional cell, and run from Γ up to the wave that doubles the primitive cell. A point with * is interpolated, which is least sure for the lowest branches, and can make a real mode imaginary. At ζ = 0 the longitudinal modes have their shift for that direction. On a superlattice under 10 Å across, a low mode with * can be off by half or more, as one was in our test of HfVGe.", "Wavevectors q are in the reciprocal axes of the conventional cell. After ≡ comes the shortest equivalent one.", "The values leave out spin–orbit coupling.", "The remaining notes are on the crystal's structure and ground state.", "The gap in r²SCAN is typically 20 to 30% too narrow, by our tests."], "values": {"has_imaginary_modes": false, "highest_frequency_cm-1": 365, "optical_frequencies_at_gamma_cm-1": [42, 42, 59, 59, 76, 79, 84, 88, 88, 89, 90, 107, 108, 118, 124, 131, 142, 143, 151, 153, 169, 173, 181, 195, 205, 205, 208, 212, 213, 224, 229, 230, 236, 236, 246, 246, 251, 257, 265, 277, 295, 298, 300, 300, 307, 311, 317, 338, 338, 345, 362], "highest_longitudinal_frequency_at_gamma_cm-1": 363, "frequencies_at_zone_boundary_cm-1": {"q = (0, 0, 1/2)": [27, 27, 32, 32, 51, 51, 66, 66, 69, 69, 90, 90, 97, 97, 113, 113, 123, 123, 130, 130, 159, 159, 162, 162, 175, 175, 202, 202, 204, 204, 217, 217, 227, 227, 236, 236, 242, 242, 252, 252, 268, 268, 295, 295, 300, 300, 308, 308, 313, 313, 341, 341, 360, 360], "q = (1, 0, 0) ≡ (0, 1, 0)": [33, 37, 44, 46, 56, 57, 64, 72, 79, 81, 81, 82, 85, 91, 112, 112, 119, 122, 128, 138, 140, 142, 160, 170, 178, 180, 194, 197, 203, 205, 220, 225, 230, 235, 239, 240, 246, 248, 248, 255, 256, 272, 294, 296, 300, 300, 308, 312, 329, 330, 338, 344, 350, 365], "q = (1, 0, 1/2) ≡ (0, 1, 1/2)": [41, 41, 44, 44, 55, 55, 70, 70, 74, 74, 82, 82, 90, 90, 117, 117, 125, 125, 126, 126, 139, 139, 166, 166, 181, 181, 196, 196, 200, 200, 223, 223, 228, 228, 241, 241, 243, 243, 259, 259, 267, 267, 293, 293, 300, 300, 312, 312, 325, 325, 340, 340, 360, 360], "q = (1/2, 1/2, 0)": [63, 64, 77, 78, 82, 84, 87, 92, 99, 104, 110, 111, 121, 127, 137, 137, 145, 149, 159, 161, 166, 167, 175, 177, 180, 199, 209, 210, 224, 227, 230, 236, 238, 242, 247, 249, 258, 259, 262, 266, 268, 270, 273, 279, 292, 296, 299, 300, 316, 328, 337, 338, 339, 354], "q = (1/2, 1/2, 1/2)": [63, 63, 78, 78, 84, 84, 90, 90, 104, 104, 108, 108, 124, 124, 137, 137, 148, 148, 159, 159, 166, 166, 177, 177, 189, 189, 210, 210, 227, 227, 232, 232, 240, 240, 251, 251, 256, 256, 260, 260, 268, 268, 285, 285, 290, 290, 300, 300, 320, 320, 337, 337, 348, 348]}, "dispersion_cm-1": {"(ζ, 0, 0)": {"ζ = 0": [0, 0, 0, 42, 42, 59, 66, 76, 79, 84, 88, 89, 89, 90, 107, 108, 118, 124, 131, 142, 143, 153, 169, 173, 181, 186, 205, 205, 208, 209, 212, 213, 224, 229, 236, 237, 246, 246, 251, 257, 265, 277, 289, 295, 298, 300, 307, 311, 317, 336, 338, 338, 345, 362], "ζ = 1/2*": [63, 64, 77, 78, 82, 84, 87, 93, 99, 105, 108, 112, 122, 126, 135, 138, 146, 149, 159, 159, 166, 167, 175, 178, 180, 199, 210, 210, 222, 227, 232, 234, 238, 242, 247, 250, 258, 258, 262, 266, 268, 270, 274, 279, 291, 297, 299, 300, 316, 328, 337, 338, 339, 354], "ζ = 1": [33, 37, 44, 46, 56, 57, 64, 72, 79, 81, 81, 82, 85, 91, 112, 112, 119, 122, 128, 138, 140, 142, 160, 170, 178, 180, 194, 197, 203, 205, 220, 225, 230, 235, 239, 240, 246, 248, 248, 255, 256, 272, 294, 296, 300, 300, 308, 312, 329, 330, 338, 344, 350, 365]}, "(0, ζ, 0)": {"ζ = 0": [0, 0, 0, 42, 42, 59, 59, 76, 79, 84, 88, 89, 90, 92, 107, 108, 118, 124, 132, 142, 143, 151, 153, 169, 173, 185, 195, 205, 205, 208, 213, 224, 229, 230, 234, 236, 246, 246, 251, 257, 259, 277, 288, 298, 300, 300, 307, 311, 316, 336, 338, 345, 351, 363], "ζ = 1/2*": [22, 26, 43, 43, 50, 56, 61, 67, 79, 82, 84, 86, 90, 94, 107, 114, 115, 121, 131, 140, 141, 148, 156, 172, 175, 184, 195, 197, 206, 207, 216, 224, 230, 234, 236, 239, 245, 246, 250, 254, 257, 275, 290, 296, 300, 300, 309, 313, 320, 334, 338, 345, 351, 364], "ζ = 1": [33, 37, 44, 46, 56, 57, 64, 72, 79, 81, 81, 82, 85, 91, 112, 112, 119, 122, 128, 138, 140, 142, 160, 170, 178, 180, 194, 197, 203, 205, 220, 225, 230, 235, 239, 240, 246, 248, 248, 255, 256, 272, 294, 296, 300, 300, 308, 312, 329, 330, 338, 344, 350, 365]}, "(0, 0, ζ)": {"ζ = 0": [0, 0, 0, 42, 46, 59, 61, 76, 79, 84, 88, 89, 89, 90, 108, 118, 121, 125, 131, 142, 151, 152, 153, 171, 173, 181, 195, 205, 208, 208, 212, 224, 224, 230, 232, 236, 237, 246, 246, 256, 265, 276, 290, 295, 300, 300, 306, 307, 311, 317, 338, 345, 357, 362], "ζ = 1/4*": [16, 18, 23, 40, 42, 61, 64, 66, 74, 80, 89, 90, 92, 93, 110, 118, 122, 124, 126, 138, 154, 155, 157, 169, 172, 179, 197, 204, 206, 207, 213, 222, 225, 229, 233, 237, 238, 245, 248, 255, 266, 273, 293, 296, 300, 300, 307, 307, 311, 316, 339, 344, 358, 361], "ζ = 1/2": [27, 27, 32, 32, 51, 51, 66, 66, 69, 69, 90, 90, 97, 97, 113, 113, 123, 123, 130, 130, 159, 159, 162, 162, 175, 175, 202, 202, 204, 204, 217, 217, 227, 227, 236, 236, 242, 242, 252, 252, 268, 268, 295, 295, 300, 300, 308, 308, 313, 313, 341, 341, 360, 360]}}, "density_of_states": {"bin_width_cm-1": 20, "percent_of_modes": [0, 1, 3, 8, 7, 7, 7, 5, 6, 5, 6, 8, 10, 5, 6, 6, 6, 4, 0]}, "mean_frequency_cm-1": 196, "mean_frequency_by_element_cm-1": {"Ca": 157, "Zn": 143, "Hf": 106, "S": 240}, "debye_temperature_of_the_mean_frequency_K": 376, "widest_gap_cm-1": 0, "zero_point_energy_meV_per_atom": 36.5, "vibrational_free_energy_meV_per_atom": {"50 K": 36, "100 K": 33, "200 K": 16, "298 K": -11, "600 K": -136, "1000 K": -360}, "vibrational_entropy_J_per_K_mol_atoms": {"50 K": 3.1, "100 K": 9.8, "200 K": 21.9, "298 K": 30.7, "600 K": 47.3, "1000 K": 59.9}, "isochoric_heat_capacity_J_per_K_mol_atoms": {"50 K": 6.0, "100 K": 13.8, "200 K": 20.8, "298 K": 22.9, "600 K": 24.4, "1000 K": 24.7}, "isochoric_specific_heat_at_298_K_J_per_g_K": 0.425, "mean_on_site_force_constant_N_per_m": {"Ca": 67, "Zn": 113, "Hf": 168, "S": 119}, "rms_displacement_along_one_axis_at_298_K_Å": {"Ca": 0.116, "Zn": 0.118, "Hf": 0.091, "S": 0.094}, "rms_displacement_along_one_axis_at_0_K_Å": {"Ca": 0.056, "Zn": 0.05, "Hf": 0.035, "S": 0.051}, "rms_displacement_by_axis_at_298_K_Å": {"Ca": {"a": 0.095, "b": 0.113, "c": 0.136}, "Zn": {"a": 0.103, "b": 0.133, "c": 0.115}, "Hf": {"a": 0.084, "b": 0.089, "c": 0.1}, "S": {"a": 0.088, "b": 0.094, "c": 0.1}}}, "structure": {"cell": {"a": 3.786, "b": 16.506, "c": 12.327}, "sites": [["Ca", "4a", 0, 0.0935, 0], ["Ca", "4a", 0, 0.1255, 0.3484], ["Zn", "4a", 0, 0.4407, 0.222], ["Hf", "4a", 0, 0.2172, 0.6355], ["S", "4a", 0, 0.0617, 0.6134], ["S", "4a", 0, 0.2751, 0.9922], ["S", "4a", 0, 0.2958, 0.274], ["S", "4a", 0, 0.3663, 0.6622], ["S", "4a", 0, 0.4998, 0.3865]], "relaxed_in": "r²SCAN", "starting_structure": "a calculated one from the Alexandria database"}, "ground_state": {"method": "r²SCAN", "program": "dft", "energy_above_hull_meV_per_atom": 62, "magnetic_order": "none"}, "notes_on_the_results": {"notes": ["The zone's boundary is listed only where a wave doubles the cell. The softest mode there has 40% of its kinetic energy on Hf, 29% on S, 17% on Ca and 13% on Zn, and moves the atoms mostly along b. Ca moves furthest.", "The spectrum has no gap wider than 6 cm⁻¹."]}, "run_times": {"this_property": ["r²SCAN single point (18 atoms, 80 k-points): 48 s on 4 vCPUs (Intel Xeon).", "r²SCAN single point, 144 runs: from 11 s (18 atoms, 80 k-points) to 1.7 min (36 atoms, 40 k-points) on 16 vCPUs, summing to 74 min.", "r²SCAN DFPT permittivity and Born charges with their ground state (18 atoms, 81 k-points, further k-points of its own for the field's response): 58 s on 16 vCPUs (AMD EPYC).", "phonopy, phonon spectrum and thermal properties from given force constants (18 atoms): 4 s on 4 vCPUs (AMD EPYC).", "phonopy, phonon density of states from given force constants (18 atoms): 2 s on 4 vCPUs (AMD EPYC).", "phonopy, phonon dispersion from given force constants (18 atoms): 1 s on 4 vCPUs (AMD EPYC).", "Together these used 20 vCPU-hours."]}}